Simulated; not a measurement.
{"formula": "Tl2ZnVF6", "space_group": "Fm-3m", "property": "electric field gradients and quadrupole couplings", "method": {"name": "r²SCAN+U (U = 1 eV on V)", "program": "dft", "known_error": "In our tests on 74 crystals, none a known magnet or with a U, 83 quadrupole couplings lay typically 10% from the measured ones, but small ones can be far off, and in four salts with nearly degenerate d orbitals Fe's Mössbauer splittings were mostly 1.6 to 3 times too large."}, "notes": ["The gradients are for atoms at rest. Vzz is the tensor's principal value of largest size.", "Spin–orbit coupling is left out, which can move the gradients at and beside Tl. In our tests it moved some heavy elements' by next to nothing, and Bi's in Bi₂Se₃ by over half.", "The gradients are those of the magnetic state, whose order, uneven filling of the orbitals or slight distortion can give a site a gradient or an asymmetry that the structure's symmetry forbids. Where it makes a site's atoms differ, the largest is given.", "The remaining notes are on the crystal's structure and ground state.", "In our tests on five chlorides and bromides, the gap in r²SCAN with a U was up to 1.5 eV too narrow. We have tested no fluoride, whose gap may be several eV too narrow.", "With spin–orbit coupling a gap in r²SCAN+U is usually too narrow, so it needn't be nearer the real one than the gap without.", "r²SCAN+U can choose the wrong magnetic order, or give one to a crystal that really has none."], "caution": "The crystal's structure or ground state is in some doubt; see the notes after the results.", "values": {"sites": {"Tl": {"Vzz_1e21_V_per_m2": 0.0}, "Zn": {"Vzz_1e21_V_per_m2": 0.0}, "V": {"Vzz_1e21_V_per_m2": 0.0}, "F": {"Vzz_1e21_V_per_m2": 8.12, "asymmetry": 0.0, "Vzz_axis": "along ⟨100⟩ (along its bonds to V and Zn)"}}}, "structure": {"cell": {"a": 8.312}, "sites": [["Tl", "8c", 0.25, 0.25, 0.25], ["Zn", "4a", 0, 0, 0], ["V", "4b", 0.5, 0.5, 0.5], ["F", "24e", 0.2464, 0, 0]], "relaxed_in": "r²SCAN+U (U = 1 eV on V)", "starting_structure": "a calculated one from the Alexandria database"}, "ground_state": {"method": "r²SCAN+U", "program": "dft", "energy_above_hull_meV_per_atom": 2, "magnetic_order": "ferromagnetic", "kind_of_order_is_decided_in_this_method": false}, "notes_on_the_results": {"notes": ["Among the atoms of F, Vzz lies along 3 different directions.", "By Löwdin's projections, F's p orbital along the axis of Vzz holds 1.85 electrons, and the two across it 1.92 each on average. These counts move charge from anions to cations, so they compare only between sites with like neighbours, and to about 0.03 electron. In our tests an imbalance of under 0.2 electron followed the gradient poorly.", "The remaining notes are on the crystal's structure and ground state.", "The magnetic order is undecided, since the lowest states are too close to rank with confidence.", "The gap depends on the order: in r²SCAN+U and on the same k-points, another state, with opposed spins and no net moment, has a gap that is 0.09 eV wider."]}, "run_times": {"this_property": ["r²SCAN+U single point with electric field gradients (10 atoms, 8×8×8 k-mesh, spin-polarised): 37 s on 4 vCPUs (Intel Xeon).", "r²SCAN+U single point (10 atoms, 8×8×8 k-mesh, spin-polarised): 47 s on 4 vCPUs (Intel Xeon).", "Together these used 5.6 vCPU-minutes."]}}